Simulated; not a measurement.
{"formula": "Nd2(SO4)3", "space_group": "C2/c", "property": "electric field gradients and quadrupole couplings", "method": {"name": "r²SCAN", "program": "our DFT code", "known_error": "In our tests on 74 crystals, 83 quadrupole couplings of various elements lay typically 10% from the measured ones, and within 25% four times in five, though small ones can be far off."}, "notes": ["The gradients are for atoms at rest. Vzz is the tensor's principal value of largest size. A coupling is the size of eQVzz/h, for the isotope's tabulated quadrupole moment Q (Stone, IAEA, INDC(NDS)-0833, 2021). A site's number counts its element's sites in the structure's order.", "Any hyperfine field from the 4f moments of Nd is left out.", "The remaining notes are on the crystal's structure and ground state.", "Nd is calculated as trivalent, with its 4f electrons held in the core, so their moment and levels are left out. Its PAW file is pslibrary's, regenerated with an added f projector that was set by agreement with VASP.", "The gap in r²SCAN is usually too narrow, but the 4f levels that are left out, above all Pr's and Tb's, can really lie inside a wide gap, and make the real one narrower still."], "caution": "Some of these results are doubtful; see the notes after them.", "structure": {"cell": {"a": 21.549, "b": 6.698, "c": 6.941, "beta": 106.97}, "sites": [["Nd", "8f", 0.1318, 0.1452, 0.1323], ["S", "4e", 0, 0.1668, 0.25], ["S", "8f", 0.1836, 0.3164, 0.6801], ["O", "8f", 0.0235, 0.2861, 0.1088], ["O", "8f", 0.0558, 0.036, 0.3561], ["O", "8f", 0.1476, 0.4968, 0.1272], ["O", "8f", 0.1525, 0.1893, 0.8047], ["O", "8f", 0.1775, 0.1939, 0.4974], ["O", "8f", 0.2489, 0.1471, 0.2091]], "relaxed_in": "r²SCAN", "starting_structure": "a measured one from the Crystallography Open Database"}, "values": {"sites": {"Nd": {"Vzz_1e21_V_per_m2": null}, "S1": {"Vzz_1e21_V_per_m2": -2.82, "asymmetry": 0.59, "isotope": "33S", "quadrupole_coupling_size_MHz": 4.74, "highest_NQR_line_MHz": 2.5}, "S2": {"Vzz_1e21_V_per_m2": 1.62, "asymmetry": 0.83, "isotope": "33S", "quadrupole_coupling_size_MHz": 2.72, "highest_NQR_line_MHz": 1.51}, "O1": {"Vzz_1e21_V_per_m2": 12.7, "asymmetry": 0.03, "Vzz_axis": "towards a neighbouring S", "isotope": "17O", "quadrupole_coupling_size_MHz": 7.86, "highest_NQR_line_MHz": 2.36}, "O2": {"Vzz_1e21_V_per_m2": 13.6, "asymmetry": 0.16, "Vzz_axis": "towards a neighbouring S", "isotope": "17O", "quadrupole_coupling_size_MHz": 8.39, "highest_NQR_line_MHz": 2.5}, "O3": {"Vzz_1e21_V_per_m2": 13.7, "asymmetry": 0.09, "Vzz_axis": "towards a neighbouring S", "isotope": "17O", "quadrupole_coupling_size_MHz": 8.49, "highest_NQR_line_MHz": 2.54}, "O4": {"Vzz_1e21_V_per_m2": 13.8, "asymmetry": 0.21, "Vzz_axis": "towards a neighbouring S", "isotope": "17O", "quadrupole_coupling_size_MHz": 8.54, "highest_NQR_line_MHz": 2.54}, "O5": {"Vzz_1e21_V_per_m2": 13.9, "asymmetry": 0.21, "Vzz_axis": "towards a neighbouring S", "isotope": "17O", "quadrupole_coupling_size_MHz": 8.57, "highest_NQR_line_MHz": 2.55}, "O6": {"Vzz_1e21_V_per_m2": 13.7, "asymmetry": 0.05, "Vzz_axis": "towards a neighbouring S", "isotope": "17O", "quadrupole_coupling_size_MHz": 8.48, "highest_NQR_line_MHz": 2.54}}}, "ground_state": {"method": "r²SCAN", "program": "our DFT code", "energy_above_hull_meV_per_atom": 0, "magnetic_order_without_4f_moments": "none"}, "notes_on_the_results": {"notes": ["In 10²¹ V/m², Vzz comes out as −4.38 (asymmetry 0.21) at Nd. That isn't given as a value, since the 4f electrons are frozen as a round shell, which leaves out their own gradient.", "By Löwdin's projections, O3's p orbital along the axis of Vzz holds 1.44 electrons, and the two across it 1.78 each on average; O4's p orbital along the axis of Vzz holds 1.44 electrons, and the two across it 1.78 each on average; O5's p orbital along the axis of Vzz holds 1.44 electrons, and the two across it 1.78 each on average. These counts move charge from anions to cations, so they compare only between sites with like neighbours, and to about 0.03 electron. In our tests such counts followed large changes of a gradient, but not always those of about 10%.", "Where the asymmetry is near 1, Vzz's sign and axis say little.", "The remaining notes are on the crystal's structure and ground state.", "Learned potentials relaxed some other structures of this formula and put them higher, and DFT didn't calculate them, so one may still be lower."]}, "run_times": {"this_property": ["Our DFT code, r²SCAN single point with electric field gradients (34 atoms, 96 k-points): 18 s on 16 vCPUs (AMD EPYC).", "Our DFT code, r²SCAN single point (34 atoms, 96 k-points): 35 s on 16 vCPUs (AMD EPYC).", "Together these used 14 vCPU-minutes."]}}